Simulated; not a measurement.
{"formula": "Tl3Bi2Cl9", "space_group": "P321", "property": "band gap", "method": {"name": "HSE06, without phonons or spin–orbit coupling, but for the values that name the coupling", "program": "dft", "known_error": "In our tests on ten halides of Tl or Pb, HSE06 without spin–orbit coupling missed the measured gap by 0.3 eV on average, either way."}, "notes": ["HSE06's band edges were sought on its k-mesh, at points where the ground state's bands lie at or near their edges, and where its own levels pointed to a narrower gap. So a place that symmetry doesn't fix is usually taken from those bands, and is only rough.", "The change that spin–orbit coupling makes to the gap is from HSE06 made self-consistent with it.", "In our tests on five halides of Tl or Pb, HSE06's gap with the coupling was 0.4 to 1.0 eV narrower than the measured one.", "Coordinates of k are in the reciprocal axes of the conventional cell."], "caution": "The crystal's structure or ground state is in some doubt; see the notes after the results.", "values": {"band_gap_eV": 3.92, "gap_type": "indirect", "valence_top_at": "Γ", "conduction_bottom_at": "near k = (0, 0.23, 0.38)", "least_direct_gap_eV": 4.09, "least_direct_gap_at": "Γ", "band_gap_with_spin_orbit_eV": 2.77, "least_direct_gap_with_spin_orbit_eV": 2.99}, "structure": {"cell": {"a": 7.349, "c": 9.365}, "sites": [["Tl", "1a", 0, 0, 0], ["Tl", "2d", "1/3", "2/3", 0.3816], ["Bi", "2d", "1/3", "2/3", 0.8136], ["Cl", "3e", 0.426, 0, 0], ["Cl", "6g", 0.1278, 0.7956, 0.6589]], "relaxed_in": "r²SCAN+rVV10", "starting_structure": "a calculated one, made by putting other elements into a structure from the Materials Project or the Crystallography Open Database and relaxing it with the learned potential PET-OMat"}, "ground_state": {"method": "r²SCAN+rVV10", "program": "dft", "energy_above_hull_meV_per_atom": 57, "band_gap_eV": 3.46, "band_gap_with_spin_orbit_eV": 2.34, "magnetic_order": "none"}, "notes_on_the_results": {"notes": ["The remaining notes are on the crystal's structure and ground state.", "The crystal's relaxation moved far from the starting structure."]}, "run_times": {"this_property": ["HSE06 single point with band energies, 2 runs (14 atoms, 18 k-points): 26 s (bands at 2 k-points) and 29 s (bands at 3 k-points) on 16 vCPUs.", "HSE06+SOC single point with band energies (14 atoms, 18 k-points, bands at 2 k-points): 3.5 min on 32 vCPUs (Intel Xeon).", "Together these used 2.1 vCPU-hours."]}}